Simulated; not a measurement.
{"formula": "Ba2Mn2O5", "space_group": "Pbam", "property": "altermagnetism and spin splitting", "method": {"name": "r²SCAN+U (U = 1.7 eV on Mn)", "program": "dft", "known_error": "Its classing of a given order agreed with a second analysis for all 137 antiferromagnets in our tests, so it is as sure as the calculated order and structure."}, "notes": ["These values belong to the calculated collinear order, which may well not be the real one, and another order would have others.", "The remaining notes are on the crystal's structure and ground state.", "In our tests on oxides, the gap in r²SCAN with a U missed measured ones by 0.5 eV on average, and was about as often too wide as too narrow.", "r²SCAN+U can choose the wrong magnetic order, or give one to a crystal that really has none."], "caution": "The crystal's structure or ground state is in some doubt; see the notes after the results.", "values": {"is_altermagnet": false, "largest_spin_moment_within_a_sphere_μB": 3.23, "best_other_order_less_best_altermagnet_meV_per_magnetic_atom": -100}, "structure": {"cell": {"a": 5.757, "b": 11.357, "c": 3.884}, "sites": [["Ba", "4g", 0.2431, 0.1316, 0], ["Mn", "4h", 0.2288, 0.872, 0.5], ["O", "2b", 0, 0, 0.5], ["O", "4g", 0.2373, 0.3887, 0], ["O", "4h", 0.0193, 0.2642, 0.5]], "relaxed_in": "r²SCAN+U (U = 1.7 eV on Mn)", "starting_structure": "a guess, made by putting other elements into another crystal's structure, and relaxing or resizing it with learned potentials"}, "ground_state": {"method": "r²SCAN+U", "program": "dft", "energy_above_hull_meV_per_atom": 22, "magnetic_order": "antiferromagnetic"}, "notes_on_the_results": {"notes": ["In the calculated order, spins are opposed in all of the Mn–Mn pairs at 3.88 Å and in all at 3.92 Å. The real crystal's pattern can be another.", "It isn't an altermagnet, since a translation takes one spin's atoms to the other's, which makes the two spins' bands the same at every k-point. Of the orders that were searched, the best altermagnet lies 100 meV per Mn higher. That compares the best order of each sort on the structure and k-points of the search's rougher runs, and so leaves out what each gains by relaxing.", "The remaining notes are on the crystal's structure and ground state.", "The crystal lies 22 meV per atom above another structure of this formula, one from our own calculations in space group Ama2.", "In rougher runs, whose k-points may differ, another magnetic order has nearly the lowest one's energy, and a gap in r²SCAN+U that is about 1.0 eV narrower."]}}